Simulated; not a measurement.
{"formula": "Zn4TeSe3", "space_group": "P-43m", "property": "point defect", "of": {"defect": "Te vacancy"}, "method": {"name": "r²SCAN+rVV10 supercell at one k-point, searched from several starting structures in PBEsol, corrected for its size, and set against HSE06's band edges, with the energies of the states that are stable or nearly so from a larger supercell of 96 atoms", "program": "VASP 6.6.1, with our DFT code for the band edges and the permittivity, and pydefect 0.10.1 for the correction", "known_error": "Seven anion vacancies' levels were 0.6 eV from measured ones on average; formation energies were 0.5 eV off for Schottky and Frenkel pairs, nearly all in halides, and a like calculation of neutral oxygen vacancies was 0.8 eV off; those tests had no larger supercell."}, "notes": ["Charges from +2 to −4 were calculated, in a supercell of 48 atoms whose images lie 10.0 Å apart. There, at one mean-value k-point, away from Γ, VASP relaxed 19 defect structures with PBEsol, and then, with r²SCAN+rVV10, the best at each charge that the defect held. A relaxation stops, often at its first step in the second functional, once it is predicted to gain under 4 meV more in the first or 8 meV in the second, and that gain is counted. One that runs out of steps may have up to 50 meV left. The size correction (after Kumagai and Oba) uses a static permittivity of 9.7.", "The remaining notes are on the crystal's structure and ground state.", "The gap in r²SCAN+rVV10 is typically 20 to 30% too narrow, by our tests.", "With spin–orbit coupling a gap in r²SCAN+rVV10 is usually too narrow, so it needn't be nearer the real one than the gap without."], "caution": "Some of these results are doubtful; see the notes after them.", "structure": {"cell": {"a": 5.754}, "sites": [["Zn", "4e", 0.2591, 0.2591, 0.2591], ["Te", "1a", 0, 0, 0], ["Se", "3c", 0, 0.5, 0.5]], "relaxed_in": "r²SCAN+rVV10", "starting_structure": "an ordered model of a disordered alloy, made by putting other elements into a structure from the Materials Project or the Crystallography Open Database and relaxing it with the learned potential PET-OMat"}, "values": {"host_band_gap_eV": 2.13, "stable_charges": [2, 0, -2], "further_charges_may_be_stable": true, "transition_levels": [{"charges": "+2/0", "above_valence_band_eV": 1.0, "below_conduction_band_eV": 1.13}, {"charges": "0/-2", "above_valence_band_eV": 1.9, "below_conduction_band_eV": 0.23}], "formation_energy_with_fermi_level_at_valence_band_top_eV": {"+2": 0.3, "+1": 1.7, "0": 2.3, "-1": 4.27, "-2": 6.09}, "formation_energy_with_fermi_level_in_mid_gap_eV": 2.3, "growth_for_these_energies": {"favours_the_defect": "most", "chemical_potentials_from_elements_at_0_K_eV": {"Te": -1.07}, "in_equilibrium_with": ["the phases into which the crystal would decompose, in its place", "elemental Zn", "solid ZnSe from the Materials Project"]}, "opposite_growth": {"chemical_potentials_from_elements_at_0_K_eV": {"Te": 0.0}, "in_equilibrium_with": ["the phases into which the crystal would decompose, in its place", "elemental Te"], "adds_to_formation_energy_eV": 1.07}, "capture_of_a_carrier": {"charge_before": 1, "captures": "hole", "zero_phonon_line_eV": 1.4, "relaxation_energy_eV": 1.06, "mean_phonon_energy_meV": 13, "huang_rhys_factor": 80.8, "classical_barrier_to_nonradiative_capture_eV": 0.03, "emission_peak_if_radiative_eV": null, "emission_width_at_300_K_eV": null}}, "ground_state": {"method": "r²SCAN+rVV10", "program": "our DFT code", "energy_above_hull_meV_per_atom": 20, "magnetic_order": "none"}, "notes_on_the_results": {"notes": ["Aligned by the mean electrostatic potential, HSE06's valence-band top lies 0.30 eV below r²SCAN+rVV10's, and its conduction-band bottom 0.26 eV above r²SCAN+rVV10's, whose gap is 1.57 eV with the supercell's settings. These values leave out spin–orbit coupling, which narrows the ground state's gap by 0.17 eV. Unless it is said below, a deep level stays put while those edges move, so its depth changes by that edge's shift.", "With r²SCAN+rVV10, VASP also relaxed the states that are stable or nearly so in a larger supercell, of 96 atoms whose images lie 14.1 Å apart, and corrected them likewise. That changed their energies by −0.03 eV at +2, −0.07 eV at +1, −0.10 eV at 0, −0.06 eV at −1 and −0.03 eV at −2. The results include those changes, while the structures, the relaxation that follows a capture and any other state's energy are the first cell's. Counting from the valence-band top, the first cell alone gave (+2/0) at 1.03 eV; (0/−2) at 1.86 eV.", "The level (+2/0) takes more than one electron at once (negative U), and there the charge +1 lies 0.40 eV higher. The level (0/−2) takes more than one electron at once, but there the charge −1 lies 0.08 eV higher, so near that a negative U isn't shown.", "At a charge of +2, its 4 nearest Zn (at first 2.58 Å away) move about 0.4 Å outwards. At a charge of 0, its 4 nearest Zn (at first 2.58 Å away) move by up to 0.3 Å outwards and 0.8 Å inwards. At a charge of −2, its 4 nearest Zn (at first 2.58 Å away) move about 0.65 Å inwards.", "These energies put the crystal 20 meV per atom above its competing phases of other formulas, which is within the functional's error, so it is taken as level with them, which narrows the chemical potentials' range or fixes them.", "At a charge of +1 the defect can capture a hole from the valence-band top, which frees 1.40 eV. The atoms then move, by 8.0 amu^½ Å in mass-weighted distance, and give 1.06 eV to phonons, so the emission peaks at 0.34 eV. Of that relaxation, 0.11 eV is the correction for the cell's size, mostly for the ions' polarisation beyond it. The motion and its forces are only those within the cell. By the forces that set off that motion, the phonons' mean energy is 13 meV, and so the Huang–Rhys factor is 81. That makes the band 0.28 eV wide at half its height in the cold, and 0.56 eV at 300 K. The two states' parabolas cross 0.03 eV up, which is the classical barrier to capture without light. Any error in HSE06's gap passes into these energies. This capture is at the level (+2/+1), 1.40 eV above the valence-band top and 0.73 eV below the conduction-band bottom. That isn't among the levels above, since the state at a charge of +1 misses being stable by 0.40 eV where it comes nearest. In that state, with one unpaired electron and 40% of the atoms' spin on two Zn, its 4 nearest Zn (at first 2.58 Å away) move by up to 0.2 Å outwards and 0.2 Å inwards. Stiff modes rule the phonons' mean energy, so the Huang–Rhys factor is a lower bound. By these energies so much of what the capture frees goes to phonons that it would hardly give light, so its peak and width are only for information. In our tests in GaN, this method's emission peaks were 0.15 to 0.9 eV too low.", "That near the conduction-band bottom, and at so high a charge, (0/−2) may not lie in the gap at all, given the error of the correction for the cell's size.", "With the Fermi level at the conduction-band bottom, Se on Te's site and a distant vacancy of Se together cost 0.7 eV less, so there this vacancy may turn into such a pair.", "With the Fermi level at the valence-band top, the formation energy is 9.34 eV at a charge of −3 and 12.47 eV at −4. By these runs those charges are never stable, and in a larger cell the defect may not keep them.", "The level (0/−2) lies inside r²SCAN's own conduction band, and would leave the gap if it moved with that edge to HSE06's."]}, "run_times": {"this_property": ["Our DFT code, r²SCAN single point, 2 runs (8 atoms): 8 s (54 k-points) and 8 s (256 k-points) on 4 vCPUs (AMD EPYC).", "Our DFT code, r²SCAN single point with band energies, 3 runs (8 atoms): from 7 s (54 k-points, bands at 3 k-points) to 10 s (54 k-points, bands at 36 k-points) on 4 vCPUs (AMD EPYC), summing to 25 s.", "Our DFT code, HSE06 single point (8 atoms, 54 k-points): 17 s on 16 vCPUs (AMD EPYC).", "Our DFT code, r²SCAN DFPT Γ-point phonons, permittivity and Born charges with their ground state (8 atoms, 5×5×5 k-mesh, 7×7×7 k-mesh for the density and further k-points of its own for the field's response): 40 s on 16 vCPUs (AMD EPYC).", "pydefect, finite-size charge corrections, 31 runs: 2 to 3 s each on 4 vCPUs, summing to 64 s.", "Its runs, timed or not, include those on the perfect crystal, and any on an element, but not those behind its hull of competing phases."]}}